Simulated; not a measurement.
{"material": "amorphous Ti₆₇Bi₃₃ oxide", "nominal_atomic_percent": {"Bi": 11.64, "O": 64.73, "Ti": 23.63}, "how_its_cells_were_made": "The learned potential PET-MAD-S 1.6 cooled 6 melts of about 102 atoms (starting temperature 3100 to 3700 K) at 68 to 82 K/ps, with its pressure corrected to DFT's, to 45% of their starting temperature, and then to 300 K in a few ps. VASP, in r²SCAN+rVV10 without spin, then relaxed each glass's atoms and volume at 0 K. Springs kept the hot anions from pairing. So fast a quench leaves more disorder than a real glass has, and the composition may really crystallise or unmix.", "cell": "Number 3 of 6. One cell's values scatter about the glass's.", "atoms_in_the_cell": {"Bi": 12, "O": 66, "Ti": 24}, "structure": {"method": "A learned potential's quench, last relaxed in r²SCAN+rVV10 by our DFT code.", "cubic_cell_side_angstrom": 11.07, "positions_angstrom": {"Bi": [[1.87, 10.96, 7.0], [2.52, 4.02, 1.8], [3.46, 1.83, 4.26], [7.26, 5.41, 2.06], [6.36, 4.16, 9.7], [8.33, 8.99, 1.35], [10.41, 6.86, 10.38], [9.57, 0.3, 6.15], [0.3, 10.47, 9.96], [5.7, 9.58, 6.27], [4.56, 1.01, 0.73], [1.19, 4.42, 6.45]], "O": [[1.79, 2.34, 0.66], [7.55, 3.87, 0.44], [6.62, 5.48, 7.43], [7.38, 3.14, 2.83], [6.77, 1.26, 0.08], [1.75, 6.85, 9.22], [4.34, 2.37, 2.4], [4.45, 5.73, 8.96], [0.32, 3.03, 9.22], [10.1, 9.74, 4.27], [1.45, 8.89, 6.13], [4.46, 0.96, 7.1], [6.3, 8.78, 0.57], [5.81, 5.48, 3.95], [3.06, 3.17, 8.29], [7.64, 1.6, 5.02], [8.85, 1.43, 9.33], [4.33, 8.06, 10.25], [11.02, 0.1, 7.87], [2.92, 6.75, 0.92], [10.02, 8.82, 9.5], [10.09, 2.38, 3.79], [8.21, 7.84, 3.13], [5.27, 10.87, 9.48], [7.97, 0.59, 2.4], [5.41, 5.96, 0.72], [0.68, 0.52, 5.26], [2.56, 1.02, 9.46], [2.79, 10.99, 3.63], [5.12, 7.84, 2.84], [8.69, 7.09, 0.51], [8.87, 6.77, 8.62], [5.42, 0.55, 4.98], [8.4, 4.11, 8.7], [10.65, 7.21, 4.41], [7.28, 0.36, 7.35], [10.39, 4.87, 7.23], [4.39, 5.7, 6.12], [5.97, 7.5, 5.81], [8.62, 6.79, 5.88], [5.46, 10.69, 2.64], [6.44, 8.12, 8.39], [4.49, 2.67, 10.47], [1.58, 6.49, 6.6], [0.29, 4.17, 1.93], [9.76, 2.14, 0.97], [7.38, 9.77, 4.72], [1.71, 2.59, 3.29], [7.92, 4.24, 5.71], [9.77, 2.38, 6.76], [6.14, 2.28, 8.46], [2.88, 6.76, 4.1], [3.33, 9.15, 1.53], [9.12, 4.93, 3.42], [4.16, 8.96, 4.86], [2.41, 4.59, 10.58], [7.67, 9.93, 9.64], [3.87, 8.14, 7.5], [0.69, 8.71, 0.29], [8.89, 9.13, 6.82], [0.36, 6.74, 1.9], [0.3, 0.32, 2.28], [1.44, 8.78, 3.37], [0.93, 5.1, 4.46], [1.73, 9.48, 8.74], [5.4, 3.17, 5.75]], "Ti": [[5.76, 9.16, 9.84], [0.69, 10.49, 3.76], [8.67, 5.51, 7.14], [9.0, 8.24, 4.74], [1.66, 8.03, 1.61], [5.16, 6.67, 7.52], [1.34, 7.42, 4.89], [6.92, 0.2, 3.81], [3.14, 6.2, 10.15], [4.67, 7.02, 4.49], [9.69, 2.86, 8.46], [6.14, 1.6, 6.47], [10.81, 5.5, 3.15], [1.95, 2.83, 9.92], [2.12, 7.95, 7.74], [8.0, 2.15, 1.24], [4.75, 7.59, 1.03], [4.12, 1.8, 8.72], [8.43, 8.56, 8.41], [6.08, 4.79, 5.65], [8.53, 3.18, 4.26], [0.07, 2.2, 2.28], [4.05, 9.68, 3.14], [7.21, 0.67, 9.26]]}}, "density": {"method": "The volume that VASP's r²SCAN+rVV10 gave after the learned potential's quench.", "known_error": "It was 4% from the measured density (root mean square) in 45 oxide glasses and dense films.", "g_per_cm3": 5.77}, "thermal_conductivity": {"method": "Calculated by the harmonic theory of Allen and Feldman, in r²SCAN+rVV10 without spin, by our plane-wave PAW DFT code. That relaxed the cell's atoms again at its volume, to 0.003 eV/Å, and found its force constants by perturbation theory, at 500 eV and Γ. They were interpolated to 4×4×4 wavevectors, with the long-ranged forces of the Born charges. A mode's diffusivity sums its couplings to the others by the heat flux, and we gave that sum's delta function a Gaussian's standard deviation of 1.1 meV, which is four spacings of the lower half of the modes. The modes have Bose–Einstein statistics, and the structure is frozen at every temperature. Anharmonicity, the long free paths of sound waves, any electrons' heat and a film's interfaces are left out.", "known_error": "It usually reads low, and it failed its check on films. For about 55 bulk oxide glasses at room temperature, it gave a median 0.8 of the measured value, and 0.65 to 1.1 for eight in ten. About a quarter of those were measured as diffusivities, which we multiplied by our own heat capacities. For 19 oxide and nitride films the median was 0.8 too, but that range was 0.5 to 1.6, and it predicted the changes between one laboratory's films no better than assuming none. In–Zn and In–Ga–Zn oxides read 0.45 to 0.75, and no oxide of Hf or Zr could be checked. Other temperatures are nearly unchecked, and the cold values can be much lower still, as Si₃N₄'s was at 100 K.", "at_300_k_w_per_m_k": 0.826, "along_x_y_and_z_at_300_k_w_per_m_k": [0.841, 0.788, 0.848], "by_temperature_w_per_m_k": {"100 K": 0.373, "150 K": 0.542, "200 K": 0.668, "250 K": 0.76, "300 K": 0.826, "400 K": 0.909, "500 K": 0.956, "600 K": 0.984}}, "dielectric_response": {"method": "Perturbation theory in r²SCAN+rVV10 by our DFT code, on a shifted 2×2×2 mesh, with the ions' part from the harmonic modes at Γ. One soft mode can dominate that part in a cell.", "known_error": "These weren't themselves checked against measurements. In 356 oxide cells both constants were a median 2% above those of a method in VASP, whose static constant erred by about 25% against measured oxides. That one was 1.6 to 1.8 times too high for five of nine films with much La or Zr, and only 0.4 to 0.6 of the four highest measured constants, those of Nb₂O₅, SrTa₂O₆, LaLuO₃ and a bismuth borate.", "electronic_dielectric_constant": 5.35, "static_dielectric_constant": 32.5, "mean_born_charges_e": {"Bi": 4.36, "O": -2.66, "Ti": 5.14}}, "run_times": ["r²SCAN+rVV10 relaxation, perturbation theory with a field and Allen–Feldman sums in our DFT code (102 atoms): 664 s on 16 vCPUs (AMD EPYC)."]}